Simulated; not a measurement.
{"formula": "Sr2Pd6ZnAs", "space_group": "C2/m", "property": "optical response and colour of a metal", "method": {"name": "r²SCAN", "program": "dft", "known_error": "In our tests on 21 metals, its reflectance near 633 nm missed the measured one by 4 percentage points in the median, but by 19 to 28 in copper, TiN and AuAl₂, and in an earlier test by 38 in VN."}, "notes": ["The spectrum is that of independent particles, without local fields or spin–orbit coupling. The free electrons' damping isn't calculated, but taken as 0.1 eV. The transitions between bands are smeared by 0.1 eV, and their lifetimes, which would smooth peaks and dips, are left out.", "A reflectance is a flat surface's at normal incidence, and the colour is that of its mirror reflection in daylight. They and ε are means over polarisations. The film is free-standing and has that mean ε, and the sunlight is AM1.5G. The sphere is far smaller than the wavelength, and a value for a range is a mean over photon energy. The dip is the lowest clear local minimum from 390 to 750 nm, and its place is only rough.", "The lowest plasmon is taken as the first energy at which ε₁ rises through zero with an ε₂ under 2, or under 5 if that zero is sharp. The strongest peak of energy loss can lie far higher. Over 8 eV ε₁ often grazes zero, so the plasmon can be many eV wide, and another zero could have counted. Its energy hasn't been tested against measurement."], "values": {"unscreened_plasma_energy_of_free_electrons_eV": 2.68, "least_unscreened_plasma_energy_over_polarisations_eV": 1.88, "polarisation_of_plasmon_and_onset": "in the direction in which the crystal conducts best", "lowest_plasmon_eV": 9.53, "interband_onset_eV": null, "reflectance_percent": {"450 nm": 52, "550 nm": 51, "633 nm": 50, "650 nm": 49}, "permittivity_at_633_nm": {"ε1": 3.1, "ε2": 19}, "dip_in_reflectance": {"wavelength_nm": 690, "reflectance_percent": 48}, "interband_ε2": {"0.5 eV": 32, "0.75 eV": 31, "1 eV": 29, "1.25 eV": 22, "1.5 eV": 19, "2 eV": 19, "3 eV": 12, "5 eV": 4.0}, "colour_CIELAB": {"L*": 77, "a*": 0, "b*": 0, "C*": 0}, "sunlight_absorbed_by_an_opaque_piece_percent": 47, "daylight_through_a_10_nm_film_percent": 26, "width_of_hyperbolic_range_eV": 0.0, "absorption_of_a_small_sphere_in_water_um2_per_um3": {"400 to 700 nm": 17, "700 to 1350 nm": 6.3}, "mean_interband_ε2_from_800_to_2500_nm": 26}, "structure": {"cell": {"a": 11.948, "b": 5.623, "c": 8.204, "beta": 131.03}, "sites": [["Sr", "4i", 0.2601, 0, 0.7969], ["Pd", "4i", 0.2474, 0, 0.38], ["Pd", "8j", 0.0144, 0.2417, 0.2767], ["Zn", "2a", 0, 0, 0], ["As", "2d", 0, 0.5, 0.5]], "relaxed_in": "r²SCAN", "starting_structure": "a calculated one from the Alexandria database"}, "ground_state": {"method": "r²SCAN", "program": "dft", "energy_above_hull_meV_per_atom": 101, "magnetic_order": "none"}, "notes_on_the_results": {"notes": ["The free electrons' plasma energy is 2.68 eV (3.0 at 13° from c, 3.0 along b and 1.9 at 54° from a). The plasmon is given for light polarised in the direction in which the crystal conducts best. That polarisation's ε₁ first rises through zero at 0.50 eV, but with an ε₂ of 37 that is too damped to count as a plasmon. The lowest zero that is sharp, or has little loss, is the plasmon at 9.53 eV.", "For light polarised in the direction in which the crystal conducts best, the ε₂ of the transitions between bands is already over 1 at 0.3 eV, the lowest energy that is looked at, so no onset is given. A clear window, in which it stays under 1 just above the plasmon, is looked for only where the plasmon lies under 5 eV.", "At 633 nm, depending on the polarisation, the reflectance runs from 46 to 54%, a contrast of 8 points.", "The absorption of a small sphere of it in water has no strong, clear peak between 0.5 and 5 eV, but rises to 87 μm² per μm³ by 5 eV. The sphere's plasmon needs ε₁ near −3.5 and a small ε₂.", "From 5.34 eV to 7.35 eV, ε₁ is negative for one polarisation and positive for another, and that is the widest of several such stretches. But to count as hyperbolic it has to be larger in size than ε₂ in both, and no such range is 0.05 eV wide. Within that stretch it comes nearest at 6.68 eV, where ε is −0.47 + 3.5i at 14° from c and 0.92 + 3.4i at 55° from a."]}, "run_times": {"this_property": ["r²SCAN single point with independent-particle optics (10 atoms, 320 k-points, 160-point k-mesh for the optics, 178 bands, k·p interpolation between the k-points): 50 s on 16 vCPUs (Intel Xeon)."]}}